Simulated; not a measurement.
{"formula": "O", "space_group": "P4_2/mnm", "property": "electric field gradients and quadrupole couplings", "method": {"name": "r²SCAN+rVV10", "program": "dft", "known_error": "In our tests on 74 crystals, none a known magnet or with a U, 83 quadrupole couplings lay typically 10% from the measured ones, but small ones can be far off, and in four salts with nearly degenerate d orbitals Fe's Mössbauer splittings were mostly 1.6 to 3 times too large."}, "notes": ["The gradients are for atoms at rest. Vzz is the tensor's principal value of largest size. A coupling is the size of eQVzz/h, for the isotope's tabulated quadrupole moment Q (Stone, IAEA, INDC(NDS)-0833, 2021).", "The gradients are those of the magnetic state, whose order, uneven filling of the orbitals or slight distortion can give a site a gradient or an asymmetry that the structure's symmetry forbids. Where it makes a site's atoms differ, the largest is given. An NQR line leaves out the hyperfine field of that order, which would split it.", "The remaining notes are on the crystal's structure and ground state.", "Where the moments lie on non-metals, the gap in r²SCAN+rVV10 can be far narrower than a hybrid functional's.", "r²SCAN+rVV10 can choose the wrong magnetic order, or give one to a crystal that really has none."], "caution": "The crystal's structure or ground state is in some doubt; see the notes after the results.", "structure": {"cell": {"a": 4.602, "c": 2.813}, "sites": [["O", "4f", 0.0925, 0.0925, 0]], "relaxed_in": "r²SCAN+rVV10", "starting_structure": "a calculated one from the Materials Project"}, "values": {"sites": {"O": {"Vzz_1e21_V_per_m2": 14.2, "asymmetry": 0.01, "Vzz_axis": "at right angles to c (towards a neighbouring O)", "isotope": "17O", "quadrupole_coupling_size_MHz": 8.79, "highest_NQR_line_MHz": 2.64}}}, "ground_state": {"method": "r²SCAN+rVV10", "program": "dft", "energy_above_hull_meV_per_atom": 0, "magnetic_order": "antiferromagnetic"}, "notes_on_the_results": {"notes": ["Among the atoms of O, Vzz lies along 2 different directions.", "By Löwdin's projections, O's p orbital along the axis of Vzz holds 1.17 electrons, and the two across it 1.49 each on average. These counts move charge from anions to cations, so they compare only between sites with like neighbours, and to about 0.03 electron. In our tests such counts followed large changes of a gradient, but not always those of about 10%.", "The remaining notes are on the crystal's structure and ground state.", "The crystal's relaxation began in space group P4_12_12 with 8 atoms in the primitive cell, and ended within 0.03 Å of the higher symmetry of space group P4_2/mnm.", "In its magnetic order, a distortion shifts atoms by up to 0.08 Å, which is averaged out in the structure that is given."]}, "run_times": {"this_property": ["r²SCAN+rVV10 single point with electric field gradients (8 atoms, 320 k-points, spin-polarised): 24 s on 4 vCPUs (Intel Xeon).", "r²SCAN+rVV10 single point (8 atoms, 320 k-points, spin-polarised): 24 s on 4 vCPUs (Intel Xeon).", "Together these used 3.2 vCPU-minutes."]}}